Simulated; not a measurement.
{"formula": "Ca4ZnO5", "space_group": "I4", "property": "Seebeck coefficient against doping and temperature", "of": {"carriers": "holes"}, "method": {"name": "Boltzmann equation at a constant relaxation time, on r²SCAN's bands with spin–orbit coupling", "program": "The DFT code and BoltzTraP2 26.3.1", "known_error": "In our only tests with gaps over 1 eV in r²SCAN, on three oxides and TiCoSb, whose gaps reach 2.2 eV, it fell short of all 14 measured coefficients, typically by a third."}, "notes": ["BoltzTraP2 interpolated the bands from 228 k-points that symmetry leaves distinct, and misses further points near the edges by about 1 meV.", "Each mass is that of one parabolic band with as many holes and the same conductivity or Seebeck coefficient.", "The values without an axis are for grains of all orientations side by side.", "While one sign of carrier conducts, the coefficient depends on how the relaxation time changes with energy, and not on its length. The second set of values has scattering in proportion to the density of states, which in doped crystals missed measurements by more, nearly always falling short, and sometimes had the wrong sign.", "Doping only moves the Fermi level in the static crystal's bands, which is crude at 10²¹ per cm³. Phonon drag and polarons are left out, and whether the crystal can be so doped or so heated isn't calculated.", "The remaining notes are on the crystal's structure and ground state.", "The gap in r²SCAN is typically 20 to 30% too narrow, by our tests."], "caution": "Some of these results are doubtful; see the notes after them.", "structure": {"cell": {"a": 7.385, "c": 4.776}, "sites": [["Ca", "8c", 0.1011, 0.2965, 0], ["Zn", "2a", 0, 0, 0.4659], ["O", "2a", 0, 0, 0.0358], ["O", "8c", 0.0942, 0.2891, 0.5036]], "relaxed_in": "r²SCAN", "starting_structure": "a calculated one from the Alexandria database"}, "values": {"net_doping_per_cm3": [1e+18, 1e+19, 1e+20, 1e+21], "seebeck_coefficient_microvolt_per_K": {"300 K": [789, 590, 392, 192], "600 K": [838, 640, 441, 242], "900 K": [875, 677, 479, 281]}, "seebeck_coefficient_with_scattering_by_density_of_states_microvolt_per_K": {"300 K": [773, 574, 376, 174], "600 K": [823, 625, 426, 228], "900 K": [869, 670, 472, 275]}, "seebeck_coefficient_by_axis_microvolt_per_K": {"a": {"300 K": [834, 635, 436, 231], "600 K": [872, 674, 476, 276], "900 K": [911, 713, 514, 316]}, "c": {"300 K": [776, 578, 379, 179], "600 K": [824, 625, 427, 227], "900 K": [856, 658, 459, 261]}}, "conductivity_over_relaxation_time_1e18_per_ohm_m_s": {"300 K": [0.01, 0.1, 1.0, 9.6], "600 K": [0.0072, 0.072, 0.72, 6.8], "900 K": [0.0055, 0.055, 0.55, 5.3]}, "conductivity_over_relaxation_time_by_axis_1e18_per_ohm_m_s": {"a": {"300 K": [0.0033, 0.033, 0.33, 3.6], "600 K": [0.0032, 0.032, 0.32, 3.2], "900 K": [0.0029, 0.029, 0.29, 2.9]}, "c": {"300 K": [0.023, 0.23, 2.3, 22], "600 K": [0.015, 0.15, 1.5, 14], "900 K": [0.011, 0.11, 1.1, 10]}}, "fermi_level_below_the_valence_band_top_eV": {"300 K": [-0.19, -0.13, -0.07, 0.0], "600 K": [-0.42, -0.3, -0.18, -0.06], "900 K": [-0.67, -0.49, -0.31, -0.13]}, "conductivity_mass_in_electron_masses": {"300 K": [2.8, 2.8, 2.8, 2.9], "600 K": [3.9, 3.9, 3.9, 4.1], "900 K": [5.1, 5.1, 5.1, 5.3]}, "seebeck_mass_in_electron_masses": {"300 K": [9.8, 9.8, 9.8, 9.0], "600 K": [7.2, 7.2, 7.2, 6.9], "900 K": [6.4, 6.4, 6.4, 6.3]}, "highest_power_factor_over_relaxation_time_1e10_W_per_m_K2_s": {"300 K": 35, "600 K": 40, "900 K": 42}, "doping_at_that_power_factor_per_cm3": {"300 K": 1e+21, "600 K": 1e+21, "900 K": 1e+21}, "seebeck_coefficient_at_that_power_factor_microvolt_per_K": {"300 K": 192, "600 K": 242, "900 K": 281}, "gap_of_these_bands_eV": 3.88}, "ground_state": {"method": "r²SCAN", "program": "dft", "energy_above_hull_meV_per_atom": 61, "magnetic_order": "none"}, "notes_on_the_results": {"notes": ["The bands have a gap of 3.88 eV, against a gap of 3.88 eV without spin–orbit coupling.", "Within 0.3 eV of their top, the valence bands have maxima at the zone-boundary point k = (0.5, 0, 0.5) (one valley), at a point near k = (0.26, 0.14, 0) (4 valleys, 0.01 eV lower), at Γ (one valley, 0.07 eV lower), at the zone-boundary point k = (1, 0, 0) (one valley, 0.09 eV lower) and further off at other points. Here k is in the reciprocal axes of the conventional cell. Valleys with a barrier of under 15 meV between them count as one.", "The highest power factor is sought among the dopings of 10¹⁷ to 10²¹ per cm³ that give the coefficient the carriers' own sign, and leave the Fermi level within 0.5 eV of the gap. At 300, 600 and 900 K it is still rising at one of those limits."]}, "run_times": {"this_property": ["r²SCAN+SOC single point with band energies, 3 runs (10 atoms, 81 k-points): from 9 s (bands at 49 k-points) to 27 s (bands at 165 k-points) on 16 vCPUs (AMD EPYC), summing to 51 s.", "BoltzTraP2, band interpolation and Boltzmann transport (10 atoms, 24 bands, 228 irreducible k-points): 12 s on 4 vCPUs (AMD EPYC).", "BoltzTraP2, band interpolation and search for valleys (10 atoms, 24 bands, 228 irreducible k-points): 5 s on 4 vCPUs (AMD EPYC).", "Together these used 15 vCPU-minutes."]}}